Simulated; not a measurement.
{"formula": "Sr3PbNiO6", "space_group": "R-3c", "property": "refractive index and optical absorption", "method": {"name": "r²SCAN+U by independent particles, moved to HSE06's gap, without excitons, local fields, phonons or spin–orbit coupling", "program": "dft", "known_error": "We have no test on magnets, and in our tests on 54 other crystals with direct gaps over 1.2 eV, it missed the refractive index measured below the gap by 3% on average."}, "notes": ["In a magnet one shift for all transitions is crude, and those within an ion's own shell, which colour many such crystals, are missing. If p, d or f levels of Pb form a band edge, spin–orbit coupling mixes them, which can brighten a weak or forbidden transition, though not one that parity forbids, and can shrink the spread between polarisations.", "The onsets share the error of HSE06's gap. In our tests on 44 magnetic insulators of 3d metals, HSE06 missed the measured gap, mostly an edge of absorption, by 0.7 eV on average, and was usually too wide.", "The remaining notes are on the crystal's structure and ground state.", "In our tests on oxides of divalent Mn or Ni, the gap in r²SCAN with a U was mostly too narrow, by up to 1.8 eV.", "r²SCAN+U can choose the wrong magnetic order, or give one to a crystal that really has none."], "caution": "Some of these results are doubtful; see the notes after them.", "structure": {"cell": {"a": 9.711, "c": 11.369}, "sites": [["Sr", "18e", 0.3723, 0, 0.25], ["Pb", "6a", 0, 0, 0.25], ["Ni", "6b", 0, 0, 0], ["O", "36f", 0.0202, 0.1766, 0.3836]], "relaxed_in": "r²SCAN+U (U = 2.4 eV on Ni)", "starting_structure": "a calculated one from the Materials Project"}, "values": {"refractive_index_at_long_wavelengths": 2.08, "electronic_permittivity": 4.31, "refractive_index_at_589_nm": 2.17, "refractive_index_at_589_nm_by_polarisation": {"across c": 2.11, "along c": 2.29}, "birefringence_at_long_wavelengths": 0.157, "birefringence_at_589_nm": 0.178, "abbe_number": null, "onset_of_direct_absorption_at_1_per_μm_eV": 2.87, "onset_above_band_gap_eV": 0.69, "onset_of_direct_absorption_at_10_per_μm_eV": 3.66, "direct_absorption_at_589_nm_per_μm": 0, "efficiency_of_an_ideal_solar_cell_0.5_μm_thick_by_direct_absorption_percent": 6.8}, "ground_state": {"method": "r²SCAN+U", "program": "dft", "energy_above_hull_meV_per_atom": 0, "magnetic_order": "antiferromagnetic"}, "notes_on_the_results": {"notes": ["Every transition is moved up by 0.92 eV, which makes the least direct gap 2.23 eV, as in HSE06. The band gap in HSE06 is 2.18 eV, and without phonons nothing is absorbed between the two.", "The transition across r²SCAN+U's least direct gap is forbidden or nearly so: its Kane energy 2|p|²/m is under 0.01 eV. The first transition at that point whose mean Kane energy is 1 eV or more lies 0.66 eV higher.", "Direct absorption that is under 1 per μm, but can still matter in a thick piece, begins at the least direct gap of 2.23 eV.", "Some polarisation reaches 1 per μm at 2.86 eV, and at 3.02 eV all of them do, a spread of 0.15 eV. By axis, it is first reached at 2.87 eV across c and 3.02 eV along c.", "Up to 9 eV, the mean ε₂, smoothed, has peaks of 3.5 at 4.4 eV and 4.4 at 7.6 eV.", "The mean index rises by 0.1018 from 656 to 486 nm, for an Abbe number of 11.5, which doesn't count, since the crystal absorbs at or near those wavelengths.", "Sunlight (AM1.5G) offers 10.9 mA/cm² above the band gap of 2.18 eV, of which a film 500 nm thick on a mirror, with no reflection at its front, absorbs 4.0. With only the radiative loss of a perfect absorber with that gap, a film's efficiency would be 6.8%.", "The order of its spins splits polarisations that the given structure makes alike, so the spread of the onsets is unsure, and the birefringence may owe something to that order."]}, "run_times": {"this_property": ["HSE06 single point with band energies (44 atoms, 12 k-points, bands at 6 k-points, spin-polarised): 78 s on 32 vCPUs (AMD EPYC).", "r²SCAN+U single point with independent-particle optics, 2 runs (44 atoms, 64 k-points, spin-polarised): 2.1 min (1 k-point for the optics, 136 empty bands) and 70 min (212 empty bands) on 16 vCPUs (AMD EPYC).", "Together these used 20 vCPU-hours."]}}